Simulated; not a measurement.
{"molecule": "RhO(OH)", "what": "How hydroxooxorhodium ionises, takes up an electron and breaks into ions, in the gas", "formula": "HO2Rh", "ligands": {"OH": "hydroxo"}, "about": "Each species is calculated as one molecule in vacuum, in its lowest form found. Molecules are chosen to fill series, and some have never been made.", "series": ["The ions of MO(OH), in the gas", "The ions of Rh(O)X, in the gas", "The ions of RhO(OH)ₙ, in the gas", "Ions by the loss of O from MO(OH), in the gas", "Ions by the loss of O from Rh(O)X, in the gas", "Ions by the loss of O from RhO(OH)ₙ, in the gas", "Ions by the loss of OH from MO(OH), in the gas", "Ions by the loss of X from Rh(O)X, in the gas"], "method": {"program": "PySCF 2.15.1, with density fitting. Our own code converges most of its orbitals, by direct minimisation, moves the atoms, and does some of its sums in a faster order.", "structures": "Relaxed in ωB97X-D3(BJ) and def2-TZVP (def2-SVP on C and H past 12 atoms), with core potentials beyond Kr, and with diffuse s and p functions for an anion. Differences of its forces gave the harmonic vibrations. Hirshfeld's charges and spins rest on spherical, spin-restricted Hartree–Fock atoms in their ground configurations, with fractional fillings.", "search": "A neutral's shapes, conformers and spins were searched with the learned potential OrbMol-v2, and then with DFT. Each ion was relaxed in its likely spins, first in def2-SVP, from the neutral's structure, from forms that the potential proposed and, with up to 8 atoms, from stretched and bent ones. It's the lowest form that any start reached, even if its bonds changed. Other isomers weren't searched for, and may lie lower.", "energies": "Differences of single points on those structures, with all electrons and scalar relativity (X2C), in x2c-TZVPPall with diffuse s, p and d functions (on H, x2c-TZVPall with a diffuse s). Each electronic state is the lowest found in ωB97X-D3(BJ), and the other methods start from it. Open shells are unrestricted, and so is a singlet where that was found to lower it. The main method is ωB97M-V, whose VV10 term is added after convergence, and B2GP-PLYP is a double hybrid. Each species has the spin that is lowest in ωB97M-V, unless all three other functionals put another lower. PBE0, and r²SCAN more so, tend to spread a hole or an extra electron too widely, which makes such ions too stable. An anion counts only if it holds its electron, in ωB97M-V and at its own structure, since the energy of one that doesn't depends on the basis.", "CCSD(T)": "On BHandHLYP's determinant of the same state, in x2c-QZVPPall with diffuse s to f functions (on H, x2c-TZVPPall with diffuse s and p). The empty orbitals are cut to the natural ones with fillings over about 10⁻⁴, and MP2 adds the rest. The valence is correlated, with the outer core of groups 1 to 12 and the filled d shell of groups 13 and 14. It isn't extrapolated to a complete basis.", "shared_terms": "Every method's value includes the same spin–orbit shift, from two-component X2C with Boettger's screening, in a split-valence basis, with 30% exact and 70% non-collinear Slater exchange, whose spin part is scaled where a transition metal's spin would otherwise change. In tests that scaling itself lowered a state by up to 0.14 eV (2% of an ionisation energy), and which states had it isn't recorded. The shift can also miss much of a degenerate level's lowering, which matters most in small radicals of heavy metals. Adiabatic values and thresholds are for 0 K, with the same unscaled zero-point energies. Vertical ones have none. An affinity is positive where the anion lies below the neutral.", "neutrals_whose_search_was_refined_in_PBE0-D3(BJ)_in_dft": ["OH"]}, "checks_against_measurements": ["On 24 measured vertical ionisation energies of transition metals' compounds (d⁰ and d¹⁰ halides and oxides, metallocenes and two carbonyls), ωB97M-V is off by a mean of 0.22 eV (2.3%), which passes the limit of 5% that was set beforehand, as do its trends. It had no case like this one, so this counts as unchecked.", "On 23 measured adiabatic ionisation energies of transition metals' compounds (small oxides, carbonyls, Cp compounds and three monofluorides), ωB97M-V is off by a mean of 0.22 eV (2.9%), which passes the limit of 5% that was set beforehand, as do its trends. It had no case like this one, so this counts as unchecked.", "On 36 measured adiabatic electron affinities of transition metals' compounds (mostly oxides and carbonyls, with only two halides), ωB97M-V is off by a mean of 0.20 eV (9.8%), which passes the limit of 12% that was set beforehand, as do its trends. It had no case like this one, so this counts as unchecked.", "On 14 measured vertical detachment energies (two thirds of them of metal halides' closed-shell anions), ωB97M-V is off by a mean of 0.13 eV (2.7%), but that is too few to judge. It gave no value for 1 more. Its mean signed error is -2.0%, and its largest is 0.22 eV. Its differences between related molecules are 17% off, and 5 of the 5 that are clearly not zero have the right sign. The other methods' mean errors are PBE0-D3(BJ) 11.1% on 14, r²SCAN-D4 15.0% on 14, B2GP-PLYP-D3(BJ) 5.4% on 14, CCSD(T) 1.2% on 14.", "On 16 measured thresholds of dissociative ionisation (of halomethanes, three hydrides and three carbonyls), ωB97M-V is off by a mean of 0.25 eV (2.1%), which passes the limit of 3% that was set beforehand, as do its trends. It had no case like this one, so this counts as unchecked.", "Vertical affinities and the other thresholds have no check of their own."], "check_of_the_search": "120 of these molecules, of up to 25 atoms, were drawn at random and calculated again from other starts, with twice the search. Of 63 main-group ones, 59 kept their ionisation energies and adiabatic affinity within 0.05 eV (about 0.5% of an ionisation energy), and in 1 a value changed by over 0.2 eV or only one search found the ion. Of 57 with a transition metal, 54 kept their ionisation energies and adiabatic affinity within 0.05 eV (about 0.5% of an ionisation energy), and in none a value changed by over 0.2 eV or only one search found the ion.", "check_in_a_second_code": "Psi4 1.11 repeated ωB97M-V's single points for 56 small molecules drawn at random, from its own first guess and with no search for the electronic state. Of 99 adiabatic ionisation energies and affinities, 88 agree within 0.02 eV (about 0.2% of an ionisation energy, or 1% of an affinity), and 9 differ by over 0.1 eV. In 8 of those Psi4's total energies are the higher, as they would be if it stopped in a higher state. The median difference is 0.3 meV. ", "doubts": ["Some of these results are doubtful; see the notes after them."], "ionisation": {"vertical_ionisation_energy": {"eV": {"ωB97M-V": 9.54, "PBE0-D3(BJ)": 9.48, "r²SCAN-D4": 9.32, "B2GP-PLYP-D3(BJ)": 9.98, "CCSD(T)": 9.5}, "agreement": "They agree on its sign, and span 0.66 eV (7% of ωB97M-V's).", "of_which_eV": {"spin–orbit": 0.0}}, "adiabatic_ionisation_energy": {"eV": {"ωB97M-V": 9.41, "PBE0-D3(BJ)": 9.36, "r²SCAN-D4": 9.26, "B2GP-PLYP-D3(BJ)": 9.62, "CCSD(T)": 9.35}, "agreement": "They agree on its sign, and span 0.36 eV (4% of ωB97M-V's).", "of_which_eV": {"zero-point": 0.01, "spin–orbit": 0.0}}, "the_ion's_relaxation_from_the_neutral's_structure_in_ωB97M-V_eV": -0.14, "the_orbital_that_is_emptied_in_ωB97M-V": {"percent_on": {"Rh 4d": 44, "O 2p": 27, "Rh 5s": 25, "beyond the free atoms' filled and partly filled shells": 4}, "rms_radius_Å": 1.4, "without_that_electron_it_is_a": "doublet"}}, "attachment": {"vertical_electron_affinity": {"eV": {"ωB97M-V": 1.94, "PBE0-D3(BJ)": 1.86, "r²SCAN-D4": 1.89, "B2GP-PLYP-D3(BJ)": 1.95, "CCSD(T)": 2.08}, "agreement": "They agree on its sign, and span 0.22 eV (11% of ωB97M-V's).", "of_which_eV": {"spin–orbit": 0.01}}, "adiabatic_electron_affinity": {"eV": {"ωB97M-V": 2.34, "PBE0-D3(BJ)": 2.22, "r²SCAN-D4": 2.07, "B2GP-PLYP-D3(BJ)": 2.22, "CCSD(T)": 2.24}, "agreement": "They agree on its sign, and span 0.27 eV (12% of ωB97M-V's).", "of_which_eV": {"zero-point": 0.04, "spin–orbit": -0.01}}, "anion's_vertical_detachment_energy": {"eV": {"ωB97M-V": 2.64, "PBE0-D3(BJ)": 2.61, "r²SCAN-D4": 2.43, "B2GP-PLYP-D3(BJ)": 3.22, "CCSD(T)": 2.67}, "agreement": "They agree on its sign, and span 0.79 eV (30% of ωB97M-V's).", "of_which_eV": {"spin–orbit": -0.08}}, "the_ion's_relaxation_from_the_neutral's_structure_in_ωB97M-V_eV": -0.37, "the_extra_electron's_orbital_in_the_relaxed_anion_in_ωB97M-V": {"percent_on": {"Rh 4d": 41, "Rh 5s": 40, "O 2p": 17}, "rms_radius_Å": 1.6, "without_that_electron_it_is_a": "triplet"}}, "breaking": {"a_threshold_is": "The least energy that an electron has to bring, for two parts at rest in their lowest forms. An ion can appear later than that, since no barrier or rate of breaking is calculated, and attachment happens only at the molecule's resonances, which aren't calculated either. A negative threshold means that the step gives out energy. To break a bond into neutrals or an ion pair, an electron usually has to excite the molecule first, which can take several eV more than the energy given. Only the breaks that are listed were calculated, and another, such as one within a ligand or the loss of H2 or HX, may need less.", "breaks": [{"parts": [{"species": "Rh(OH)", "name": "hydroxorhodium", "spins": {"Rh(OH)": "triplet", "Rh(OH)⁺": "quartet", "Rh(OH)⁻": "doublet"}, "in_ωB97M-V_eV": {"adiabatic ionisation energy": 8.42, "adiabatic electron affinity": 0.93}}, {"species": "O", "name": "oxygen atom", "spins": {"O": "triplet", "O⁺": "quartet", "O⁻": "doublet"}, "in_ωB97M-V_eV": {"adiabatic ionisation energy": 13.79, "adiabatic electron affinity": 1.47}}], "thresholds": [{"bond dissociation energy at 0 K": "RhO(OH) → Rh(OH) + O", "eV": {"ωB97M-V": 3.86, "PBE0-D3(BJ)": 4.09, "r²SCAN-D4": 4.64, "B2GP-PLYP-D3(BJ)": 4.37, "CCSD(T)": 4.34}, "agreement": "They agree on its sign, and span 0.78 eV (20% of ωB97M-V's).", "of_which_eV": {"zero-point": -0.1, "spin–orbit": -0.04}}, {"dissociative ionisation": "e⁻ + RhO(OH) → Rh(OH)⁺ + O + 2 e⁻", "eV": {"ωB97M-V": 12.28, "PBE0-D3(BJ)": 12.36, "r²SCAN-D4": 12.86, "B2GP-PLYP-D3(BJ)": 12.75, "CCSD(T)": 12.71}, "agreement": "They agree on its sign, and span 0.58 eV (5% of ωB97M-V's).", "of_which_eV": {"zero-point": -0.1, "spin–orbit": -0.06}, "dissociation_energy_of_RhO(OH)⁺_into_these_in_ωB97M-V_eV": 2.87}, {"dissociative ionisation": "e⁻ + RhO(OH) → Rh(OH) + O⁺ + 2 e⁻", "eV": {"ωB97M-V": 17.65, "PBE0-D3(BJ)": 17.92, "r²SCAN-D4": 18.33, "B2GP-PLYP-D3(BJ)": 18.01, "CCSD(T)": 17.84}, "agreement": "They agree on its sign, and span 0.68 eV (4% of ωB97M-V's).", "of_which_eV": {"zero-point": -0.1, "spin–orbit": -0.03}, "dissociation_energy_of_RhO(OH)⁺_into_these_in_ωB97M-V_eV": 8.23}, {"dissociative attachment": "e⁻ + RhO(OH) → Rh(OH)⁻ + O", "eV": {"ωB97M-V": 2.93, "PBE0-D3(BJ)": 3.09, "r²SCAN-D4": 3.51, "B2GP-PLYP-D3(BJ)": 3.41, "CCSD(T)": 3.22}, "agreement": "They agree on its sign, and span 0.58 eV (20% of ωB97M-V's).", "of_which_eV": {"zero-point": -0.11, "spin–orbit": -0.12}, "dissociation_energy_of_RhO(OH)⁻_into_these_in_ωB97M-V_eV": 5.27}, {"dissociative attachment": "e⁻ + RhO(OH) → Rh(OH) + O⁻", "eV": {"ωB97M-V": 2.39, "PBE0-D3(BJ)": 2.72, "r²SCAN-D4": 3.15, "B2GP-PLYP-D3(BJ)": 2.99, "CCSD(T)": 2.94}, "agreement": "They agree on its sign, and span 0.76 eV (32% of ωB97M-V's).", "of_which_eV": {"zero-point": -0.1, "spin–orbit": -0.04}, "dissociation_energy_of_RhO(OH)⁻_into_these_in_ωB97M-V_eV": 4.73}, {"ion pair": "e⁻ + RhO(OH) → Rh(OH)⁺ + O⁻ + e⁻", "eV": {"ωB97M-V": 10.81, "PBE0-D3(BJ)": 11.0, "r²SCAN-D4": 11.37, "B2GP-PLYP-D3(BJ)": 11.38, "CCSD(T)": 11.31}, "agreement": "They agree on its sign, and span 0.57 eV (5% of ωB97M-V's).", "of_which_eV": {"zero-point": -0.1, "spin–orbit": -0.06}}]}, {"parts": [{"species": "RhO", "name": "rhodium monoxide", "spins": {"RhO": "quartet", "RhO⁺": "triplet", "RhO⁻": "triplet"}, "in_ωB97M-V_eV": {"adiabatic ionisation energy": 8.6, "adiabatic electron affinity": 1.2}}, {"species": "OH", "name": "hydroxyl radical", "spins": {"OH": "doublet", "OH⁺": "triplet", "OH⁻": "singlet"}, "in_ωB97M-V_eV": {"adiabatic ionisation energy": 12.98, "adiabatic electron affinity": 1.7}}], "thresholds": [{"bond dissociation energy at 0 K": "RhO(OH) → RhO + OH", "eV": {"ωB97M-V": 3.03, "PBE0-D3(BJ)": 3.04, "r²SCAN-D4": 3.28, "B2GP-PLYP-D3(BJ)": 3.06, "CCSD(T)": 3.24}, "agreement": "They agree on its sign, and span 0.25 eV (8% of ωB97M-V's).", "of_which_eV": {"zero-point": -0.13, "spin–orbit": 0.01}}, {"dissociative ionisation": "e⁻ + RhO(OH) → RhO⁺ + OH + 2 e⁻", "eV": {"ωB97M-V": 11.63, "PBE0-D3(BJ)": 11.77, "r²SCAN-D4": 12.12, "B2GP-PLYP-D3(BJ)": 11.74, "CCSD(T)": 11.88}, "agreement": "They agree on its sign, and span 0.49 eV (4% of ωB97M-V's).", "of_which_eV": {"zero-point": -0.12, "spin–orbit": 0.0}, "dissociation_energy_of_RhO(OH)⁺_into_these_in_ωB97M-V_eV": 2.21}, {"dissociative ionisation": "e⁻ + RhO(OH) → RhO + OH⁺ + 2 e⁻", "eV": {"ωB97M-V": 16.01, "PBE0-D3(BJ)": 15.99, "r²SCAN-D4": 16.28, "B2GP-PLYP-D3(BJ)": 15.99, "CCSD(T)": 16.16}, "agreement": "They agree on its sign, and span 0.29 eV (2% of ωB97M-V's).", "of_which_eV": {"zero-point": -0.18, "spin–orbit": 0.01}, "dissociation_energy_of_RhO(OH)⁺_into_these_in_ωB97M-V_eV": 6.59}, {"dissociative attachment": "e⁻ + RhO(OH) → RhO⁻ + OH", "eV": {"ωB97M-V": 1.83, "PBE0-D3(BJ)": 1.72, "r²SCAN-D4": 1.75, "B2GP-PLYP-D3(BJ)": 1.61, "CCSD(T)": 1.68}, "agreement": "They agree on its sign, and span 0.22 eV (12% of ωB97M-V's).", "of_which_eV": {"zero-point": -0.14, "spin–orbit": 0.0}, "dissociation_energy_of_RhO(OH)⁻_into_these_in_ωB97M-V_eV": 4.17}, {"dissociative attachment": "e⁻ + RhO(OH) → RhO + OH⁻", "eV": {"ωB97M-V": 1.33, "PBE0-D3(BJ)": 1.46, "r²SCAN-D4": 1.67, "B2GP-PLYP-D3(BJ)": 1.32, "CCSD(T)": 1.46}, "agreement": "They agree on its sign, and span 0.35 eV (26% of ωB97M-V's).", "of_which_eV": {"zero-point": -0.13, "spin–orbit": 0.01}, "dissociation_energy_of_RhO(OH)⁻_into_these_in_ωB97M-V_eV": 3.67}, {"ion pair": "e⁻ + RhO(OH) → RhO⁺ + OH⁻ + e⁻", "eV": {"ωB97M-V": 9.92, "PBE0-D3(BJ)": 10.19, "r²SCAN-D4": 10.51, "B2GP-PLYP-D3(BJ)": 10.0, "CCSD(T)": 10.1}, "agreement": "They agree on its sign, and span 0.59 eV (6% of ωB97M-V's).", "of_which_eV": {"zero-point": -0.12, "spin–orbit": 0.0}}]}], "notes": ["In ωB97M-V the lowest dissociative ionisation here is e⁻ + RhO(OH) → RhO⁺ + OH + 2 e⁻, at 11.63 eV. It's the lowest in the other methods too.", "In ωB97M-V the lowest dissociative attachment here is e⁻ + RhO(OH) → RhO + OH⁻, at 1.33 eV. It's the lowest in the other methods too."]}, "structures": [{"species": "RhO(OH)", "spin": "triplet", "⟨S²⟩_in_ωB97M-V": 2.01, "spins_relaxed": ["singlet", "triplet", "quintet"], "electronic_energies_of_other_low_spins_over_this_one_eV": {"singlet": {"ωB97M-V": 0.2, "PBE0-D3(BJ)": 0.17, "r²SCAN-D4": 0.13, "B2GP-PLYP-D3(BJ)": 0.33, "note": "This is a mixture of spins (⟨S²⟩ is 0.98 in ωB97M-V), so the pure singlet's gap may differ much. It's probably about twice as large."}}, "starts_relaxed": {"by the learned potential": 78, "by DFT": 15}, "in_ωB97X-D3(BJ)": {"parts": [{"part": "Rh", "count": 1, "Hirshfeld_charge_e": 0.53, "Hirshfeld_spin": 1.36}, {"part": "O", "count": 1, "distances_Å": {"Rh–O": 1.659}, "Hirshfeld_charge_e": -0.3, "Hirshfeld_spin": 0.59}, {"part": "OH", "count": 1, "distances_Å": {"Rh–O": 1.873}, "Hirshfeld_charge_e": -0.23, "Hirshfeld_spin": 0.04}], "angles_degrees": {"O–Rh–O": [141]}, "zero_point_energy_eV": 0.421, "harmonic_wavenumbers_cm⁻¹": "156 390 655 732 987 3867", "atoms_Å": "Rh 0.000 0.000 0.000; O 1.355 -0.947 -0.134; O -1.654 0.043 0.878; H -1.663 0.252 1.818"}}, {"species": "RhO(OH)⁺", "spin": "doublet", "⟨S²⟩_in_ωB97M-V": 0.78, "spins_relaxed": ["doublet", "quartet", "sextet"], "electronic_energies_of_other_low_spins_over_this_one_eV": {"quartet": {"ωB97M-V": 0.42, "PBE0-D3(BJ)": 0.3, "r²SCAN-D4": 0.19, "B2GP-PLYP-D3(BJ)": 0.25}}, "starts_relaxed": {"by the learned potential": 44, "by DFT": 13}, "in_ωB97X-D3(BJ)": {"parts": [{"part": "Rh", "count": 1, "Hirshfeld_charge_e": 1.07, "Hirshfeld_spin": 0.46}, {"part": "O", "count": 1, "distances_Å": {"Rh–O": 1.62}, "Hirshfeld_charge_e": -0.07, "Hirshfeld_spin": 0.6}, {"part": "OH", "count": 1, "distances_Å": {"Rh–O": 1.795}, "Hirshfeld_charge_e": 0.0, "Hirshfeld_spin": -0.06}], "angles_degrees": {"O–Rh–O": [145]}, "zero_point_energy_eV": 0.428, "harmonic_wavenumbers_cm⁻¹": "163 457 751 774 1023 3744", "atoms_Å": "Rh 0.000 0.000 0.000; O 1.240 -0.904 -0.519; O -1.504 0.004 0.980; H -1.590 -0.066 1.946"}}, {"species": "RhO(OH)⁻", "spin": "quartet", "⟨S²⟩_in_ωB97M-V": 3.77, "spins_relaxed": ["doublet", "quartet"], "electronic_energies_of_other_low_spins_over_this_one_eV": {"doublet": {"ωB97M-V": 0.31, "PBE0-D3(BJ)": 0.23, "r²SCAN-D4": 0.14, "B2GP-PLYP-D3(BJ)": 0.29, "note": "This is a mixture of spins (⟨S²⟩ is 1.76 in ωB97M-V), so the pure doublet's gap may differ much."}}, "starts_relaxed": {"by the learned potential": 44, "by DFT": 12}, "in_ωB97X-D3(BJ)": {"parts": [{"part": "Rh", "count": 1, "Hirshfeld_charge_e": 0.06, "Hirshfeld_spin": 2.15}, {"part": "O", "count": 1, "distances_Å": {"Rh–O": 1.746}, "Hirshfeld_charge_e": -0.58, "Hirshfeld_spin": 0.73}, {"part": "OH", "count": 1, "distances_Å": {"Rh–O": 2.029}, "Hirshfeld_charge_e": -0.49, "Hirshfeld_spin": 0.12}], "angles_degrees": {"O–Rh–O": [179]}, "zero_point_energy_eV": 0.379, "harmonic_wavenumbers_cm⁻¹": "147 150 490 598 843 3885", "atoms_Å": "Rh 0.000 0.000 0.000; O 1.571 -0.448 -0.617; O -1.835 0.515 0.695; H -1.838 0.778 1.618"}}], "notes_on_the_results": {"doubts": ["ωB97M-V is 0.55 eV from CCSD(T) for e⁻ + RhO(OH) → Rh(OH) + O⁻ (and over 0.35 eV for 3 more thresholds), so the main value is unsure.", "CCSD(T) is unsure, since its triples move it by 0.83 eV for e⁻ + RhO(OH) → Rh(OH)⁺ + O + 2 e⁻ (and over 0.6 eV for 4 more thresholds).", "In the reference determinant of CCSD(T), RhO(OH)⁺ is a mixture of spins (⟨S²⟩ is 0.93, against 0.75 for a pure doublet), which makes CCSD(T) and B2GP-PLYP-D3(BJ) less sure.", "The doublet of Rh(OH)⁺ lies too close to its quartet to be sure of its spin.", "The methods disagree on the spin of Rh(OH)⁻: the quartet is lower in B2GP-PLYP-D3(BJ), by up to 0.02 eV. The relaxed Rh(OH)⁻ is taken as the doublet in every method.", "In ωB97M-V, Rh(OH)⁻ is a mixture of spins (⟨S²⟩ is 1.22, against 0.75 for a pure doublet), and no energy is corrected for that.", "In the reference determinant of CCSD(T), RhO⁻ is a mixture of spins (⟨S²⟩ is 2.23, against 2.00 for a pure triplet), which makes CCSD(T) less sure.", "In the reference determinant of CCSD(T), RhO(OH)⁺ at the neutral's structure is a mixture of spins (⟨S²⟩ is 1.17, against 0.75 for a pure doublet), which makes CCSD(T) and B2GP-PLYP-D3(BJ) less sure.", "In the reference determinant of B2GP-PLYP-D3(BJ), RhO(OH)⁻ at the neutral's structure is a mixture of spins (⟨S²⟩ is 1.05, against 0.75 for a pure doublet), which makes B2GP-PLYP-D3(BJ) less sure.", "In the reference determinant of B2GP-PLYP-D3(BJ), RhO(OH) at the anion's structure is a mixture of spins (⟨S²⟩ is 2.49, against 2.00 for a pure triplet), which makes B2GP-PLYP-D3(BJ) less sure.", "In r²SCAN-D4, RhO(OH) at the anion's structure slid away from the electronic state that it started in."]}, "run_times": ["search over shapes, conformers and spins, with the learned potential OrbMol-v2, 3 runs (2 to 4 atoms): 12 to 26 s each on 4 vCPUs (AMD EPYC).", "ωB97X-D3(BJ) relaxations of a neutral species, with its vibrations, and its single points in four functionals and with spin–orbit coupling, and its ions at that structure, its Hartree–Fock orbitals and its dipole in small fields, in PySCF, 5 runs (1 to 4 atoms): 21 to 641 s each on 4 vCPUs (AMD EPYC).", "CCSD(T) in a quadruple-zeta basis, in PySCF, 12 runs (2 to 4 atoms): 45 to 393 s each on 8 vCPUs (AMD EPYC, Intel Xeon).", "search over the ions' shapes, conformers and spins, with the learned potential OrbMol-v2, 2 runs (3 to 4 atoms): 16 to 32 s each on 4 vCPUs (AMD EPYC).", "ωB97X-D3(BJ) relaxations of a cation, with its vibrations, and its single points in four functionals and with spin–orbit coupling, in PySCF, 5 runs (1 to 4 atoms): 7 to 466 s each on 4 vCPUs (AMD EPYC).", "ωB97X-D3(BJ) relaxations of an anion, with its vibrations, and its single points in four functionals and with spin–orbit coupling, in PySCF, 5 runs (1 to 4 atoms): 10 to 548 s each on 4 vCPUs (AMD EPYC).", "CCSD(T) in a quadruple-zeta basis, in PySCF, 6 runs (1 to 2 atoms): 5 to 10 s each on 4 vCPUs (AMD EPYC)."]}